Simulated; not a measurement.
{"formula": "CaSn2O2(PO4)2", "space_group": "Fddd", "property": "Mössbauer parameters", "of": {"nucleus": "119Sn"}, "method": {"name": "r²SCAN", "program": "dft", "known_error": "In our tests its isomer shifts missed 27 measured ones by 0.12 mm/s on average, and its splittings were typically a quarter off, and too large for tin(II)."}, "notes": ["The parameters are for atoms at rest. Velocities are for the γ ray of 23.87 keV. The splitting has the sign of eQVzz, for the excited level's tabulated quadrupole moment Q of −132 mb (Stone, IAEA, INDC(NDS)-0833, 2021).", "The isomer shift is against CaSnO₃ or SnO₂, from the density at the nucleus by a straight line that is fitted to the measured shifts of 27 sites. How well it ranks similar crystals hasn't been tested.", "Spin–orbit coupling is left out, which can move the gradients at and beside Sn. In our tests it moved some heavy elements' by next to nothing, and Bi's in Bi₂Se₃ by over half.", "The remaining notes are on the crystal's structure and ground state.", "The gap in r²SCAN is typically 20 to 30% too narrow, by our tests."], "values": {"sites": {"Sn": {"isomer_shift_mm_per_s": 0.23, "quadrupole_splitting_mm_per_s": 2.79, "Vzz_1e21_V_per_m2": -33.5, "asymmetry": 0.19, "Vzz_axis": "towards a neighbouring O"}}}, "structure": {"origin_choice": 2, "cell": {"a": 7.512, "b": 11.807, "c": 16.413}, "sites": [["Ca", "8a", 0.125, 0.125, 0.125], ["Sn", "16d", 0.5, 0.5, 0.5], ["P", "16g", 0.125, 0.125, 0.3301], ["O", "16g", 0.125, 0.125, 0.5467], ["O", "32h", 0.0368, 0.3651, 0.5232], ["O", "32h", 0.1032, 0.0201, 0.8643]], "relaxed_in": "r²SCAN", "starting_structure": "a calculated one from the Materials Project"}, "ground_state": {"method": "r²SCAN", "program": "dft", "energy_above_hull_meV_per_atom": 64, "magnetic_order": "none"}, "notes_on_the_results": {"notes": ["By Löwdin's projections, Sn's valence shell holds 0.81 s and 1.40 p electrons, of which the p orbital along the axis of Vzz holds 0.48 electrons, and the two across it 0.46 each on average. These counts move charge from anions to cations, so they compare only between sites with like neighbours, and to about 0.03 electron. In our tests an imbalance of under 0.2 electron followed the gradient poorly. In a few test crystals an s electron was worth about +3.6 mm/s of shift, and a p electron −0.4.", "The remaining notes are on the crystal's structure and ground state.", "The crystal's relaxation began in space group Fdd2 with 30 atoms in the primitive cell, and ended within 0.03 Å of the higher symmetry of space group Fddd."]}, "run_times": {"this_property": ["r²SCAN single point with electric field gradients (30 atoms, 135 k-points): 19 s on 16 vCPUs (AMD EPYC).", "r²SCAN single point (30 atoms, 135 k-points): 24 s on 16 vCPUs (AMD EPYC).", "Together these used 11 vCPU-minutes."]}}